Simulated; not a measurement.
{"formula": "HoTaO4", "space_group": "P2/c", "property": "band gap under pressure", "method": {"name": "r²SCAN, from cells of slightly less and more volume with the shape and atoms relaxed, at 0 K", "program": "our DFT code", "known_error": "In our tests of r²SCAN on nine mostly stiff crystals without moments, the gap's dE/d ln V was on average 1.0 eV from the measured one and its dE/dP 7 meV per GPa, though a soft crystal's error per GPa can be many times that; none of those tests used our PAW files with 4f in the core."}, "notes": ["With 4f held in the core, the band edges are those of the other electrons, and the real crystal may have a 4f level between them.", "The slopes leave out spin–orbit coupling, which can change them.", "The remaining notes are on the crystal's structure and ground state.", "Ho is calculated as trivalent, with its 4f electrons held in the core, so their moment and levels are left out. Its PAW file is pslibrary's, regenerated with an added f projector that was set by agreement with VASP.", "The gap in r²SCAN is usually too narrow, but the 4f levels that are left out, above all Pr's and Tb's, can really lie inside a wide gap, and make the real one narrower still.", "The ground state's values with spin–orbit coupling are our DFT code's without it, plus the changes that VASP finds in r²SCAN, since our DFT code can't add it with our PAW files that hold 4f electrons in the core."], "caution": "Some of these results are doubtful; see the notes after them.", "values": {"gap_slope_with_pressure_meV_per_GPa": null, "gap_slope_with_log_volume_eV": null, "least_direct_gap_slope_with_log_volume_eV": -0.66, "hydrostatic_bulk_modulus_GPa": 158}, "structure": {"cell": {"a": 5.092, "b": 5.421, "c": 5.284, "beta": 96.42}, "sites": [["Ho", "2e", 0, 0.2347, 0.25], ["Ta", "2f", 0.5, 0.6968, 0.25], ["O", "4g", 0.2502, 0.0811, 0.5975], ["O", "4g", 0.2663, 0.4378, 0.9907]], "relaxed_in": "r²SCAN", "starting_structure": "a calculated one from the Materials Project"}, "ground_state": {"method": "r²SCAN", "program": "our DFT code", "energy_above_hull_meV_per_atom": 0, "band_gap_eV": 4.58, "band_gap_with_spin_orbit_eV": 4.53, "magnetic_order_without_4f_moments": "none"}, "notes_on_the_results": {"notes": ["With 2% less and more volume (steps of 0.02 in ln V), and the shape and atoms relaxed, the pressure changes by +3.38 and −2.94 GPa, which is a bulk modulus of 158 GPa. Each 1% of volume changes a by 0.23%, b by 0.55% and c by 0.22%, and the angles too.", "The r²SCAN gap changes by +6 meV when squeezed and by +8 meV when stretched. Those make no single slope. The squeezed side alone gives a dE/d ln V of −0.30 eV and the stretched side 0.39, and neither counts as a result.", "The least direct gap changes by +13 meV when squeezed and by −14 meV when stretched, so its dE/d ln V is −0.66 eV and its dE/dP is 4.2 meV per GPa.", "A slope of under 1 eV in the volume is within the method's error, so even its sign is unsure."]}, "run_times": {"this_property": ["Our DFT code, r²SCAN relaxation in a fixed cell, 9 runs (12 atoms, 280 k-points): from 15 s (3 steps) to 23 s (6 steps) on 16 vCPUs (AMD EPYC), summing to 2.7 min.", "Our DFT code, r²SCAN single point with band energies, 3 runs (12 atoms, 72 k-points, bands at 83 k-points): 19 to 26 s each on 4 vCPUs (AMD EPYC), summing to 66 s.", "Together these used 48 vCPU-minutes."]}}